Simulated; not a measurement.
{"formula": "CsCeBeS4", "space_group": "P2_1/m", "property": "relaxed structure and formation energy", "method": {"name": "r²SCAN+rVV10", "program": "dft", "known_error": "On compounds with a large volume per atom in our tests, it missed measured formation enthalpies by 0.06 eV per atom and volumes by 1.7% on average. Its competing phases and elements may have used any of our builds. Put on one zero, their energies agreed within 0.13 meV per atom in nine of ten, but about one magnetic run in fifty ended in another state."}, "notes": ["A learned potential took the relaxation's first steps, and DFT finished it. No distortion of lower symmetry was looked for, except any that an order of spins or orbitals brings, so the crystal may be unstable against one.", "The hull is built from a list of measured and predicted phases of these elements, in the same method. Most of those were relaxed by a learned potential and then loosely by DFT, which in a few left the potential's cell as it was.", "The states at the Fermi level are averaged over about 0.1 eV.", "A label such as S1 counts that element's sites, in the structure's order.", "The formation energy is relative to bcc Cs, fcc Ce, hcp Be and orthorhombic S₈.", "Our list of phases has no other structure of this formula, so none was compared.", "r²SCAN leaves the 4f electron of trivalent Ce at the Fermi level, which can make an insulator a metal. A partly filled 4f shell has several states in r²SCAN, and a calculation can end in one that is up to 0.1 eV per atom above the lowest."], "values": {"formation_energy_eV_per_atom": -1.527, "energy_above_hull_meV_per_atom": 84, "cohesive_energy_eV_per_atom": 4.57, "band_gap_eV": 0.0, "states_at_fermi_level_per_eV_per_atom": 0.11, "unenhanced_sommerfeld_coefficient_mJ_per_K2_per_mol_of_atoms": 0.27, "density_g_per_cm3": 3.96, "volume_Å3_per_atom": 24.6, "magnetic_order": "none", "dimensions_of_bonding": 3, "is_polar": false, "nearest_neighbours_Å": {"Be–S": 2.04, "Ce–S": 2.64, "Cs–S": 3.32}, "neighbours": {"Cs": "8 S (7 at 3.32 to 3.58 and 1 at 4.06 Å) and 2 Be at 3.98 Å [1 more S at 4.61 Å]", "Ce": "8 S at 2.64 to 2.90 Å", "Be": "4 S (1 at 2.04, 1 at 2.09 and 2 at 2.14 Å) [BeS₄, with angles of 83, 107, 116 and 120°]", "S1": "1 Be at 2.04 Å, 1 Ce at 2.64 Å and 3 Cs (2 at 3.32 and 1 at 3.49 Å)", "S2": "1 Be at 2.09 Å, 3 Ce (1 at 2.76 and 2 at 2.90 Å) and 1 Cs at 4.06 Å", "S3": "1 Be at 2.14 Å, 2 Ce at 2.88 and 2.90 Å and 2 Cs at 3.58 Å"}, "shortest_distances_of_other_pairs_Å": {"Ce–Be": 3.16}, "lowest_mixture_of_other_formulas": [{"formula": "CsCe2S6", "space_group": "Amm2", "share_of_atoms": 0.367, "formation_energy_eV_per_atom": -1.72, "structure_is_by_analogy": true}, {"formula": "BeS", "space_group": "F-43m", "share_of_atoms": 0.286, "formation_energy_eV_per_atom": -1.237, "structure_is_from": "the Materials Project"}, {"formula": "CsCeS2", "space_group": "P6_3/mmc", "share_of_atoms": 0.245, "formation_energy_eV_per_atom": -2.132, "structure_is_by_analogy": true}, {"formula": "Cs2S3", "space_group": "Cmc2_1", "share_of_atoms": 0.102, "formation_energy_eV_per_atom": -1.021, "structure_is_from": "the Materials Project"}], "energy_above_that_mixture_meV_per_atom": 84}, "structure": {"cell": {"a": 6.723, "b": 5.504, "c": 9.601, "beta": 104.25}, "sites": [["Cs", "2e", 0.2376, 0.25, 0.0362], ["Ce", "2e", 0.262, 0.25, 0.5549], ["Be", "2e", 0.7451, 0.25, 0.6616], ["S", "2e", 0.5533, 0.25, 0.7967], ["S", "2e", 0.6016, 0.25, 0.4419], ["S", "4f", 0.0086, 0.0062, 0.3059]], "relaxed_in": "r²SCAN+rVV10", "before_relaxation": {"source": "a calculated one from the Alexandria database", "space_group": "P2_1/m", "cell": {"a": 6.885, "b": 5.428, "c": 9.819, "beta": 102.75}, "sites": [["Cs", "2e", 0.2439, 0.25, 0.034], ["Ce", "2e", 0.2636, 0.25, 0.5543], ["Be", "2e", 0.7373, 0.25, 0.6596], ["S", "2e", 0.5446, 0.25, 0.791], ["S", "2e", 0.606, 0.25, 0.4462], ["S", "4f", 0.0171, 0.0038, 0.3085]]}}, "notes_on_the_results": {"notes": ["Through its 8 S, Ce shares edges with 4 Ce and 4 Be, and corners with 2 Ce. Through its 4 S, Be shares edges with 4 Ce. That count leaves out Cs.", "No moments survive from a start with parallel spins.", "Its electrons could fill whole bands, but these overlap the next by at least 1.33 eV."]}, "run_times": {"relaxation_and_ground_state": ["The learned potential PET-MAD, first guess at the structure, which DFT may not use (14 atoms): 17 s on 4 vCPUs (AMD EPYC).", "r²SCAN+rVV10 single point, 4 runs (14 atoms): from 8 s (36 k-points, spin-polarised) to 21 s (120 k-points, spin-polarised, light settings) on 16 vCPUs (Intel Xeon), summing to 51 s.", "r²SCAN+rVV10 relaxation (14 atoms, 120 k-points, 6 steps): 21 s on 16 vCPUs (Intel Xeon).", "r²SCAN+rVV10 single point with band energies (14 atoms, 120 k-points, bands at 198 k-points): 10 s on 16 vCPUs (Intel Xeon).", "Together these used 23 vCPU-minutes."]}}